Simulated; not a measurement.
{"fragment": "Si3H8", "formula": "Si3H8", "face": "C54-TiSi₂(131)", "about": "Part of a network of reactions for the thermal atomic layer deposition of TiSi2 on itself. The slab was cut from the crystal at rev-vdW-DF2's lattice (a = 4.805, b = 8.267, c = 8.541 Å), and is 7.5 Å thick, with its lowest 50% of atoms held and Si and Ti outermost. In rev-vdW-DF2 its surface energy is 10% above that of the lowest face that was tried, (111), at chemical potentials midway between those of the film's equilibria with its two neighbouring solids. In rev-vdW-DF2's tests of this slab with Cl, CO and an adatom, a finer k-mesh than the energies' moved an energy of adsorption by up to 0.01 eV (0.8%), a wider cell (where the site was the same) by 0.008 eV (0.5%), and more held layers by 0.01 eV (0.7%), where the percentages are of those energies' mean size. By rev-vdW-DF2's static energies this ending would take up more Si even at the film's Si-poor limit, so a lone fragment here binds to a face that would probably be partly covered. The film is taken to be this form of the crystal, though it may grow in another, or be amorphous.", "method": "Plane-wave PAW DFT. rev-vdW-DF2 made the structures and vibrations, from starts that learned potentials proposed, and r²SCAN+rVV10, optB88-vdW and RPBE are single points on those structures. optB88-vdW is close kin to rev-vdW-DF2, so their agreement shows little, and RPBE has no dispersion, so it binds large fragments too weakly. A star marks what is adsorbed. Each fragment is alone in its cell on a clean face, where a film that grows is crowded and rough. Energies are electronic, with no zero-point energy unless they say so. The slab is Ti24Si48, with its lowest 36 atoms held, in a cell of 1.11 nm² by 25 Å, with a dipole correction. Its k-mesh is 2×2 shifted for structures and 3×3 shifted for energies, which are extrapolated from a Gaussian smearing of 0.2 eV. Each energy had a search for lower electronic states. rev-vdW-DF2's also tested for a magnet, and the other methods have spin only where it found one. Free molecules and solids were relaxed in rev-vdW-DF2 too, in cells and meshes of their own, and each method has one cutoff for them and the slab. Atoms count as bonded within 1.22 times the sum of their covalent radii plus 0.1 Å, and hollows of different stacking aren't told apart. Wavenumbers are with the slab held still, so by the reduced mass the stretch of a bond to one of its atoms is too low, by up to about half where that atom is much the lighter.", "search": "The learned potential PET-MAD relaxed 112 starts, which were made by bringing the free molecule down onto the face, and as that could put its centre on the slab, 48 more that were docked. It then tried 64 changes to the lowest. Another learned potential relaxed 144 more starts. DFT relaxed 5 of the proposed structures.", "known_errors": ["Against 9 binding energies of H, O and small molecules on Ru, Rh and Ir, derived from measurements, the mean absolute error was 0.33 eV (29% of the mean size) in rev-vdW-DF2, 0.49 (43%) in r²SCAN+rVV10, 0.33 (29%) in optB88-vdW and 0.29 (25%) in RPBE. In rev-vdW-DF2, all of them were too strong. RPBE's error is mostly that of NH₃ and two alkanes, which it binds too weakly or not at all. In rev-vdW-DF2, 7 differences between them of over 0.2 eV (0.61 on average) were 25% off, and 100% had the right sign. So rev-vdW-DF2 missed our pass mark (0.2 eV and 25%, with differences under 50% off and 85% right in sign). Trends between faces are barely tested. No measured case had a halogen, a precursor or a large ligand, or was on Mo or a compound.", "A random 75 early fragments were searched again, about three times as hard and from another seed. In rev-vdW-DF2 that found a state over 0.1 eV lower (3% of a mean formation energy) in 6 of them, by at most 0.8 eV. The larger ones among them had had about 50 to 65 starts on PET-MAD, where later ones have 112."], "first_starts_that_became_something_else_on_PET-MAD": {"SiH3SiHSiH3* + H*": 15, "SiH3SiH2SiH2* + H*": 10, "SiH3SiH2* + SiH3*": 5}, "adsorption_energy_eV": {"reaction": "Si3H8(g) → Si3H8*", "rev-vdW-DF2": -2.23, "r²SCAN+rVV10": -2.44, "optB88-vdW": -1.89, "RPBE": -0.68, "range": "1.76 eV, 97% of their mean size (0.55 eV without RPBE)", "signs": "agree"}, "formation_energy_eV": {"reaction": "3 SiH4(g) → Si3H8* + 2 H2(g)", "rev-vdW-DF2": -2.07, "r²SCAN+rVV10": -2.26, "optB88-vdW": -1.69, "RPBE": -0.48, "range": "1.78 eV, 110% of their mean size (0.57 eV without RPBE)", "signs": "agree"}, "desorption": {"about": "Whole, by detailed balance with an ideal gas, assuming that every collision sticks with no barrier, on 15 sites a nm². It may react sooner. The adsorbate's atoms vibrate harmonically on a rigid slab, with imaginary modes and those under 50 cm⁻¹ raised to that, which understates the entropy of what is loosely bound.", "°C": [200, 300, 400], "rev-vdW-DF2_zero_point_change_on_adsorbing_eV": -0.04, "free_energy_of_adsorption_at_10_Pa_eV": {"rev-vdW-DF2": [-0.76, -0.44, -0.12], "r²SCAN+rVV10": [-0.97, -0.65, -0.33], "optB88-vdW": [-0.41, -0.09, 0.23]}, "log10_rate_constant_per_s": {"rev-vdW-DF2": [-4.1, 0.1, 3.0], "r²SCAN+rVV10": [-6.4, -1.8, 1.4], "optB88-vdW": [-0.5, 3.1, 5.5], "range": [5.9, 4.9, 4.1]}, "unbound_at_this_structure_or_too_weakly_bound_for_a_rate_in": ["RPBE"]}, "in_rev-vdW-DF2": {"bonded": "Si to 1 Si and 2 Ti (×2); H to 1 Ti (×3); Si to 2 Si and 1 Ti; H to 1 Si", "bonds_to_the_slab_Å": {"Si1–Ti(s)": [2.66, 2.69], "Si1–Si(s)": [2.92], "H4–Ti(s)": [1.91], "Si5–Si(s)": [2.57, 2.63], "Si5–Ti(s)": [2.63], "H6–Si(s)": [1.7], "Si8–Si(s)": [2.54], "Si8–Ti(s)": [2.64, 2.74], "H10–Ti(s)": [1.92], "H11–Ti(s)": [1.84]}, "own_bonds_Å": {"Si1–H2": 1.5, "Si1–H3": 1.52, "Si1–H4": 1.61, "Si1–Si5": 2.6, "Si5–H6": 1.68, "Si5–H7": 1.51, "Si5–Si8": 2.48, "Si8–H9": 1.5, "Si8–H10": 1.65, "Si8–H11": 1.68}, "bader_charge_e": -1.37, "bader_charges_e": {"Si1": 1.52, "Si5": 0.8, "Si8": 1.32}, "work_function_eV": {"clean": 4.38, "with_it": 4.54}, "d_band_centre_of_the_bonded_atoms_when_clean_eV": 1.09, "largest_move_of_a_slab_atom_Å": 0.66, "wavenumbers_cm-1": "104 147 172 190 216 225 269 272 328 382 406 430 466 484 552 566 603 648 704 782 904 1169 1185 1236 1266 1308 1341 1415 1550 1970 2045 2092 2118", "poses_and_their_eV_above_it_on_the_structures_mesh": [["Si to 1 Si and 2 Ti (×2); H to 1 Ti (×3); Si to 2 Si and 1 Ti; H to 1 Si", 0.0], ["Si to 1 Si and 2 Ti (×2); H to 1 Ti (×3); Si to 1 Ti; H to 1 Si and 1 Ti", 0.06], ["Si to 1 Si and 2 Ti; H to 1 Ti (×4); Si to 2 Ti", 0.15], ["Si to 1 Si and 1 Ti (×2); H to 1 Ti (×4); Si to 1 Si and 2 Ti", 0.2], ["Si to 2 Ti; H to 1 Ti (×3); Si to 1 Ti", 0.25]], "structure_Å": "Si1 0.00 0.00 1.89; H2 1.11 0.06 2.90; H3 -1.22 -0.37 2.72; H4 -0.28 1.58 1.80; Si5 -0.37 -2.56 1.66; H6 0.24 -4.10 1.38; H7 0.21 -2.58 3.05; Si8 -2.76 -3.20 1.67; H9 -3.14 -3.60 3.06; H10 -3.44 -1.70 1.72; H11 -2.59 -4.78 1.14; Ti(s) 0.39 -1.22 -0.48; Ti(s) -0.52 1.69 -0.09; Si(s) 2.09 0.59 -0.07; Si(s) 0.98 -3.84 -0.13; Si(s) -1.80 -2.39 -0.54; Ti(s) -3.24 -4.52 -0.56; Ti(s) -4.19 -1.61 -0.04"}, "run_times": ["a search for a fragment's poses with the learned potential PET-MAD (83 atoms): 1,132 s on 16 vCPUs (AMD EPYC).", "relaxations with a learned potential, and not DFT (83 atoms): 28 s on one shared H100.", "rev-vdW-DF2 relaxation of a slab, 6 runs (72 to 83 atoms): 31 to 187 s each on 16 vCPUs (AMD EPYC, Intel Xeon).", "rev-vdW-DF2 single point on a slab, with a search for lower electronic states, 4 runs (72 to 83 atoms): 14 to 567 s each on 16 vCPUs (AMD EPYC, Intel Xeon).", "r²SCAN+rVV10 single point on a slab, with a search for lower electronic states, 2 runs (72 to 83 atoms): 96 to 104 s each on 16 vCPUs (AMD EPYC).", "optB88-vdW single point on a slab, with a search for lower electronic states, 2 runs (72 to 83 atoms): 31 to 59 s each on 16 vCPUs (AMD EPYC, Intel Xeon).", "RPBE single point on a slab, with a search for lower electronic states, 2 runs (72 to 83 atoms): 31 to 40 s each on 16 vCPUs (AMD EPYC, Intel Xeon).", "rev-vdW-DF2 force constants of an adsorbate by finite differences in the DFT code, 2 runs (83 atoms): 401 to 588 s each on 16 vCPUs (AMD EPYC, Intel Xeon)."]}